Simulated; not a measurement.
{"formula": "C14H6Ag2N2NiO10", "space_group": "P-1", "property": "effective masses", "method": {"name": "r²SCAN+rVV10 without spin–orbit coupling or phonons, as the bare bands' conductivity masses, averaged over each edge's carriers at 300 K", "program": "The DFT code and BoltzTraP2 26.3.1", "known_error": "We have no test on magnets or on bands as narrow as its electrons' and holes', whose masses depend strongly on the functional, and whose real carriers often hop as small polarons."}, "notes": ["A carrier's mass is the harmonic mean over directions.", "The distance to the next band is the least at one k-point, among the states within 0.1 eV of the edge.", "The moments are held in their order, which a real crystal may have lost at 300 K. Another order, even of nearly the same energy, can halve or double a heavy mass.", "The remaining notes are on the crystal's structure and ground state.", "Without a U, the gap in r²SCAN+rVV10 of a compound with moments on an open d shell can be several times too narrow.", "r²SCAN+rVV10 can choose the wrong magnetic order, or give one to a crystal that really has none."], "caution": "The crystal's structure or ground state is in some doubt; see the notes after the results.", "structure": {"cell": {"a": 4.836, "b": 8.613, "c": 9.15, "alpha": 93.63, "beta": 95.32, "gamma": 105.09}, "sites": [["Ag", "2i", 0.4047, 0.0318, 0.6398], ["Ni", "1a", 0, 0, 0], ["C", "2i", 0.006, 0.4303, 0.7518], ["C", "2i", 0.1362, 0.3378, 0.3215], ["C", "2i", 0.1534, 0.5, 0.3455], ["C", "2i", 0.1863, 0.5268, 0.8682], ["C", "2i", 0.2025, 0.6894, 0.8893], ["C", "2i", 0.2891, 0.2405, 0.4146], ["C", "2i", 0.4047, 0.8029, 0.0091], ["O", "2i", 0.0573, 0.9087, 0.8056], ["O", "2i", 0.1886, 0.2002, 0.5322], ["O", "2i", 0.3046, 0.8945, 0.09], ["O", "2i", 0.34, 0.2064, 0.9794], ["O", "2i", 0.4972, 0.7898, 0.6357], ["N", "2i", 0.0352, 0.7514, 0.7956], ["H", "2i", 0.0039, 0.6965, 0.2648], ["H", "2i", 0.2853, 0.5702, 0.4413], ["H", "2i", 0.3134, 0.4742, 0.9437]], "relaxed_in": "r²SCAN+rVV10", "starting_structure": "a measured one from the Crystallography Open Database"}, "values": {"electron_mass_mₑ": 4.0, "electron_masses_by_direction_mₑ": {"at 13° from [110]": 2.2, "at 6° from [10−1]": 5.7, "at 27° from [1−11]": 8.0}, "electron_mass_within_layers_mₑ": 5.7, "electron_density_of_states_mass_mₑ": 3.6, "effective_density_of_conduction_states_at_300_K_per_cm3": 1.7e+20, "distance_to_the_next_conduction_band_of_its_spin_eV": 0.07, "hole_mass_mₑ": 4.1, "hole_masses_by_direction_mₑ": {"at 5° from c": 1.7, "at 16° from [1−10]": 8.5, "at 18° from [110]": 42}, "hole_mass_within_layers_mₑ": 3.0, "hole_density_of_states_mass_mₑ": 4.8, "effective_density_of_valence_states_at_300_K_per_cm3": 2.6e+20, "distance_to_the_next_valence_band_of_its_spin_eV": 0.11}, "ground_state": {"method": "r²SCAN+rVV10", "program": "dft", "energy_above_hull_meV_per_atom": 335, "magnetic_order": "antiferromagnetic"}, "notes_on_the_results": {"notes": ["The magnetic cell is twice as large as the crystal's primitive cell. That folds the bands, so the next band can be the same one, brought from another wavevector.", "The remaining notes are on the crystal's structure and ground state.", "The crystal's relaxation moved far from the starting structure.", "Its volume ends 6% smaller than in the measured structure from which it began. The calculation leaves out thermal and zero-point expansion."]}, "run_times": {"this_property": ["r²SCAN+rVV10 single point with band energies, 7 runs (70 atoms, 60 k-points, spin-polarised): from 1.7 min (bands at 42 k-points) to 6.0 min (bands at 299 k-points) on 16 vCPUs (AMD EPYC), summing to 32 min.", "BoltzTraP2, band interpolation and Boltzmann transport (70 atoms, 16 bands, 567 irreducible k-points): 5 s on 4 vCPUs (Intel Xeon).", "Together these used 8.6 vCPU-hours."]}}